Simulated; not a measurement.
{"material": "amorphous SiO₂/largely crystalline HfO₂ with an oxide layer of 50% La and 50% Lu, at 3.6×10¹⁴ cations/cm²", "family": "thinner and thicker dipole layers between amorphous silica and largely crystalline hafnia", "design": {"dopant": "Lu", "codopant": "La", "share": 50, "cations": 4}, "added_cations_1e14_per_cm2": {"La": 1.81, "Lu": 1.81}, "method": "Learned potentials made this structure. NEP89 quenched the two films, and PET-MAD relaxed them, and then, with every mass set to 25 u, melted the middle of the stack at 5000 K, held it at 3200 K for 4.5 ps, cooled it to 1400 K in 9 ps and then to 100 K, and relaxed it. r²SCAN at 500 eV (PAW, Γ point, dipole correction) then relaxed it for up to 12 steps, towards 0.12 eV/Å. Atoms tagged 0 stayed where the potentials put them, and those tagged 2 moved as one body. The undoped stacks' and crystalline oxides' values were calculated beforehand in the DFT code, with the same PAW files. A threshold shift is the vacuum step of a blank, which is the same stack with a layer of HfO₂, less this stack's. The blank's layer has as many cations as this one. What HSE06 adds to the blank is taken from a blank with eight. No cell was tested for whether bonds still join the silica to the hafnia.", "check_against_measurements": "At this dose the method failed its check. With La, Al and Y, mean shifts from the blank were 0.165 V off, where predicting no shift gives 0.166, though the three came out in the measured order. From the stack with no layer, which wasn't the check's zero, they were 0.05 V off. The measured values were interpolated or scaled from other doses, and the other elements and quantities are unchecked at this one. Measured with La alone, in other stacks: −55 mV for each 10¹⁴/cm² (Suarez-Segovia et al., IEEE Electron Device Letters), and −0.35 V from a cap of unknown dose (Sato et al., VLSI Symposium 2008). No measured shift was compared for Lu.", "limits": "There is no silicon channel, gate metal or fixed charge, and the layer was put at the interface by hand. The potentials have no explicit long-range electrostatics. PET-MAD's energies favour large dipoles more than r²SCAN's do, so it probably exaggerates differences between layers. The slab's free faces can set its gap. The melt's height is fixed by an assumed volume for each oxide, which the added thickness mostly repeats.", "note": "This is one small glass. Its step scatters from glass to glass by 0.6 to 1.2 V, depending on the layer, so only the mean of many is a prediction. A state's shares are as the DFT code divides it among the atoms, and another division would give other shares.", "zero_of_the_shifts": "The blank only adds HfO₂ to HfO₂, which should shift nothing, yet its vacuum step lies 0.21 ± 0.05 V from that of the stack with no layer, for an unknown cause. So the zero of these shifts is unsure by about that much, and those from the blank were mostly more negative than the measured ones.", "threshold_shift_of_all_cells_V": {"mean": -0.319, "standard_error": 0.07, "cells": 128, "mean_from_the_stack_with_no_layer": -0.106}, "r2SCAN": {"vacuum_step_hafnia_less_silica_eV": -1.171, "slab_gap_eV": 4.164, "highest_filled_state_shares": {"Si": 0.01, "O": 0.95, "Hf": 0.03, "Lu": 0.01, "La": 0.0}, "lowest_empty_state_shares": {"Si": 0.0, "O": 0.43, "Hf": 0.57, "Lu": 0.0, "La": 0.0}, "threshold_shift_V": 0.009, "largest_force_left_eV_per_angstrom": 0.073, "dopants": {"La": {"effective_coordination_number": 4.61, "oxygen_bond_angstrom": 2.42, "share_of_its_oxygens_on_Si": 0.73, "share_of_its_oxygens_on_Hf": 0.45}, "Lu": {"effective_coordination_number": 4.7, "oxygen_bond_angstrom": 2.182, "share_of_its_oxygens_on_Si": 1.0, "share_of_its_oxygens_on_Hf": 0.08}}, "Si_O_Si_bridges": 40, "oxygens_on_one_Si": 16, "O_O_bonds": 0}, "structure_from_the_learned_potentials": {"cell_angstrom": [10.5, 10.5, 28.0], "elements": "Si Si O O Si O O Si O Si Si Si O O O O Si Si O O O O Si O O O O O Si O Si O O O O O Si O Si O Si O O O O O O O O O Si O Si Si Si Si O Si O O O O O Si Si O O O O O O Si O Hf O Hf O O O O O O O O O Hf O Hf Hf O O O O O O Hf Hf O Hf Hf O O O O O O Hf Hf O Hf Hf Hf O O Hf O Hf O O Hf O Hf O O Hf Hf O Hf O O O O O O Hf O O O O Hf O Hf O O Lu O Lu O La O O O La O", "tags": "0110000100011010001011010101101001010110101110000001011100011110110101012221211111212112122112121111211222211121222122222222121122211122112211111111111111", "positions_angstrom": [[4.136, 7.156, 6.329], [6.898, 9.707, 12.355], [7.771, 2.065, 10.824], [8.192, 3.64, 8.647], [0.783, 10.255, 5.981], [3.46, 0.611, 9.013], [5.888, 6.121, 8.548], [3.955, 6.212, 11.643], [10.328, 5.417, 7.926], [1.398, 2.364, 6.474], [1.23, 7.497, 5.9], [5.278, 9.972, 14.8], [10.037, 9.588, 11.33], [1.045, 3.868, 6.05], [2.581, 2.851, 9.845], [9.166, 0.664, 8.846], [3.33, 0.616, 7.406], [4.938, 7.411, 8.944], [5.684, 9.218, 13.371], [4.761, 0.127, 6.866], [3.912, 4.641, 11.07], [7.227, 1.92, 17.067], [5.347, 4.935, 7.525], [3.142, 1.247, 11.788], [4.253, 4.158, 8.435], [6.77, 6.724, 15.326], [7.31, 9.97, 7.082], [10.132, 7.056, 11.946], [9.336, 8.203, 11.06], [4.71, 5.647, 6.21], [8.45, 3.458, 10.21], [0.608, 2.029, 7.855], [0.932, 1.259, 5.345], [1.04, 0.813, 10.15], [3.703, 7.352, 7.888], [1.144, 6.212, 9.949], [5.804, 9.42, 7.15], [6.092, 0.222, 11.318], [6.352, 5.27, 16.015], [8.168, 1.87, 6.7], [10.465, 1.581, 9.213], [9.794, 10.191, 6.577], [7.73, 8.447, 11.605], [6.046, 2.743, 12.633], [2.417, 6.503, 12.144], [0.265, 6.257, 5.457], [1.03, 7.616, 7.529], [5.348, 8.243, 6.082], [2.071, 10.156, 6.999], [5.714, 8.797, 8.654], [7.937, 3.423, 7.074], [9.978, 2.762, 10.245], [8.584, 0.428, 7.324], [2.628, 1.272, 10.282], [4.017, 3.567, 9.874], [0.92, 6.117, 11.574], [6.418, 3.913, 6.897], [10.377, 4.962, 6.364], [2.784, 7.264, 5.472], [4.39, 7.242, 10.451], [7.972, 0.23, 13.067], [7.98, 4.672, 11.083], [5.239, 2.526, 10.172], [0.256, 6.779, 8.694], [6.205, 1.838, 11.285], [7.6, 4.824, 16.919], [2.973, 2.084, 6.776], [9.56, 7.652, 9.472], [0.846, 8.879, 5.13], [0.532, 4.655, 12.188], [8.918, 4.305, 6.119], [10.284, 3.981, 13.505], [3.6, 0.252, 22.806], [10.22, 7.25, 21.343], [6.086, 2.001, 21.043], [3.961, 5.566, 18.557], [6.084, 5.5, 21.05], [10.171, 5.334, 17.164], [0.686, 4.402, 14.765], [4.562, 3.584, 19.203], [4.712, 0.342, 19.272], [2.174, 4.906, 17.767], [0.835, 8.998, 21.05], [6.13, 4.141, 14.853], [0.833, 5.501, 21.056], [7.336, 8.314, 16.403], [7.431, 3.505, 19.09], [2.307, 2.001, 22.435], [2.998, 0.9, 15.986], [8.849, 3.749, 22.811], [8.81, 2.006, 20.847], [4.24, 9.456, 16.013], [6.76, 10.023, 15.45], [3.563, 2.007, 20.851], [4.48, 0.886, 14.484], [10.22, 3.75, 21.34], [3.065, 1.661, 18.874], [10.22, 7.096, 19.265], [8.633, 5.348, 18.554], [6.018, 2.091, 18.574], [6.085, 8.999, 21.047], [7.91, 7.288, 18.151], [9.735, 2.443, 16.704], [3.561, 8.998, 20.854], [3.598, 3.75, 22.809], [8.807, 5.499, 20.854], [2.306, 5.499, 22.439], [8.11, 9.358, 18.951], [4.987, 7.23, 19.266], [4.232, 8.936, 18.314], [2.306, 8.999, 22.438], [8.921, 2.13, 18.589], [8.849, 0.253, 22.801], [8.847, 7.25, 22.813], [7.555, 8.999, 22.435], [2.884, 7.376, 18.141], [10.223, 0.251, 21.334], [6.408, 3.749, 22.86], [3.558, 5.499, 20.853], [7.557, 2.001, 22.431], [3.598, 7.249, 22.808], [4.973, 0.251, 21.336], [6.41, 0.252, 22.86], [1.158, 3.749, 22.866], [0.982, 6.714, 17.842], [7.555, 5.499, 22.438], [0.707, 8.247, 16.708], [0.895, 3.672, 16.594], [1.16, 0.251, 22.861], [1.157, 7.252, 22.87], [6.407, 7.251, 22.863], [4.306, 1.832, 17.334], [2.583, 2.719, 15.281], [1.178, 0.253, 15.569], [4.969, 3.75, 21.335], [8.809, 8.996, 20.852], [10.01, 3.734, 19.201], [9.966, 0.238, 19.075], [0.835, 2.002, 21.047], [4.97, 7.248, 21.337], [8.722, 4.334, 13.812], [0.455, 10.078, 17.216], [6.232, 9.08, 17.875], [1.592, 2.041, 17.677], [6.877, 4.949, 12.909], [7.376, 0.655, 19.207], [9.583, 0.978, 11.924], [5.051, 6.045, 12.777], [7.913, 2.245, 15.013], [5.029, 5.474, 16.937], [8.897, 9.525, 17.065], [10.219, 2.347, 13.351], [3.708, 2.924, 13.353], [2.513, 10.257, 18.021]]}, "structure_after_r2SCAN": {"cell_angstrom": [10.5, 10.5, 28.0], "elements": "Si Si O O Si O O Si O Si Si Si O O O O Si Si O O O O Si O O O O O Si O Si O O O O O Si O Si O Si O O O O O O O O O Si O Si Si Si Si O Si O O O O O Si Si O O O O O O Si O Hf O Hf O O O O O O O O O Hf O Hf Hf O O O O O O Hf Hf O Hf Hf O O O O O O Hf Hf O Hf Hf Hf O O Hf O Hf O O Hf O Hf O O Hf Hf O Hf O O O O O O Hf O O O O Hf O Hf O O Lu O Lu O La O O O La O", "tags": "0110000100011010001011010101101001010110101110000001011100011110110101012221211111212112122112121111211222211121222122222222121122211122112211111111111111", "positions_angstrom": [[4.136, 7.156, 6.329], [6.987, 9.615, 12.234], [7.802, 2.009, 10.75], [8.192, 3.64, 8.647], [0.783, 10.255, 5.981], [3.46, 0.611, 9.013], [5.888, 6.121, 8.548], [4.061, 6.138, 11.658], [10.328, 5.417, 7.926], [1.398, 2.364, 6.474], [1.23, 7.497, 5.9], [5.604, 9.551, 14.715], [10.203, 9.484, 11.352], [1.045, 3.868, 6.05], [2.61, 2.826, 9.885], [9.166, 0.664, 8.846], [3.33, 0.616, 7.406], [4.938, 7.411, 8.944], [5.848, 8.947, 13.201], [4.761, 0.127, 6.866], [3.999, 4.586, 11.067], [7.674, 1.318, 17.005], [5.347, 4.935, 7.525], [3.186, 1.158, 11.779], [4.253, 4.158, 8.435], [7.153, 6.216, 15.217], [7.31, 9.97, 7.082], [10.21, 6.967, 11.932], [9.446, 8.136, 11.049], [4.71, 5.647, 6.21], [8.474, 3.427, 10.203], [0.608, 2.029, 7.855], [0.932, 1.259, 5.345], [1.046, 0.801, 10.135], [3.703, 7.352, 7.888], [1.182, 6.196, 9.923], [5.804, 9.42, 7.15], [6.146, 0.141, 11.238], [6.731, 4.816, 16.008], [8.168, 1.87, 6.7], [10.477, 1.578, 9.203], [9.794, 10.191, 6.577], [7.847, 8.407, 11.481], [6.083, 2.652, 12.55], [2.51, 6.442, 12.125], [0.265, 6.257, 5.457], [1.03, 7.616, 7.529], [5.348, 8.243, 6.082], [2.071, 10.156, 6.999], [5.714, 8.797, 8.654], [7.937, 3.423, 7.074], [10.007, 2.764, 10.225], [8.584, 0.428, 7.324], [2.639, 1.242, 10.29], [4.059, 3.526, 9.866], [1.017, 6.051, 11.552], [6.418, 3.913, 6.897], [10.377, 4.962, 6.364], [2.784, 7.264, 5.472], [4.455, 7.202, 10.471], [8.018, 0.157, 12.984], [8.045, 4.608, 11.137], [5.275, 2.455, 10.093], [0.256, 6.779, 8.694], [6.242, 1.763, 11.207], [7.996, 4.25, 16.817], [2.973, 2.084, 6.776], [9.586, 7.638, 9.457], [0.846, 8.879, 5.13], [0.658, 4.578, 12.163], [8.918, 4.305, 6.119], [10.506, 3.816, 13.476], [4.085, -0.337, 22.751], [10.704, 6.66, 21.287], [6.57, 1.411, 20.987], [4.362, 5.008, 18.557], [6.568, 4.91, 20.994], [10.584, 4.78, 17.111], [1.082, 3.967, 14.674], [5.025, 3.018, 19.155], [5.157, -0.237, 19.221], [2.615, 4.376, 17.677], [1.319, 8.409, 20.995], [6.388, 3.746, 14.828], [1.317, 4.912, 21.0], [7.752, 7.821, 16.303], [7.9, 2.919, 19.01], [2.791, 1.412, 22.379], [3.42, 0.388, 15.96], [9.333, 3.16, 22.756], [9.294, 1.416, 20.792], [4.588, 9.0, 15.91], [7.112, 9.409, 15.299], [4.047, 1.418, 20.795], [4.889, 0.53, 14.493], [10.704, 3.161, 21.284], [3.5, 1.115, 18.838], [10.686, 6.541, 19.204], [9.069, 4.767, 18.485], [6.478, 1.489, 18.504], [6.569, 8.41, 20.992], [8.35, 6.718, 18.079], [10.145, 1.955, 16.632], [4.045, 8.409, 20.798], [4.082, 3.16, 22.754], [9.291, 4.91, 20.799], [2.79, 4.91, 22.384], [8.566, 8.742, 18.896], [5.438, 6.659, 19.231], [4.659, 8.371, 18.331], [2.79, 8.409, 22.382], [9.393, 1.54, 18.524], [9.333, -0.337, 22.746], [9.331, 6.661, 22.757], [8.039, 8.409, 22.38], [3.289, 6.83, 18.179], [10.707, -0.339, 21.279], [6.892, 3.159, 22.805], [4.042, 4.91, 20.797], [8.041, 1.412, 22.376], [4.082, 6.66, 22.752], [5.457, -0.339, 21.281], [6.894, -0.337, 22.805], [1.642, 3.159, 22.811], [1.413, 6.161, 17.752], [8.039, 4.909, 22.382], [1.173, 7.685, 16.604], [1.327, 3.124, 16.522], [1.644, -0.338, 22.805], [1.641, 6.663, 22.815], [6.891, 6.661, 22.808], [4.731, 1.296, 17.303], [2.917, 2.258, 15.356], [1.594, -0.24, 15.541], [5.453, 3.16, 21.28], [9.293, 8.407, 20.797], [10.465, 3.155, 19.145], [10.427, -0.365, 19.015], [1.319, 1.412, 20.992], [5.454, 6.658, 21.281], [8.981, 4.236, 13.855], [0.9, 9.495, 17.149], [6.638, 8.513, 17.784], [1.999, 1.523, 17.698], [7.029, 4.863, 13.012], [7.838, 0.051, 19.143], [9.625, 0.876, 11.813], [5.164, 5.938, 12.79], [8.25, 2.041, 14.989], [5.452, 5.048, 16.952], [9.321, 8.964, 16.993], [10.313, 2.19, 13.254], [3.857, 2.714, 13.396], [2.942, 9.718, 17.968]]}, "run_times": ["melt and quench of 2 cells with the learned potential PET-MAD, 64 runs (154 atoms): 2,233 to 4,545 s each on 4 vCPUs (AMD EPYC, Intel Xeon).", "r²SCAN relaxation, 128 runs (154 atoms): 103 to 852 s each on 16 vCPUs (AMD EPYC, Intel Xeon).", "HSE06 single point, 4 runs (154 atoms): 422 to 694 s each on 16 vCPUs (AMD EPYC)."]}